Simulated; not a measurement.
{"formula": "ZnIn2S4", "space_group": "P-3m1", "property": "relaxed structure and formation energy", "method": {"name": "r²SCAN+rVV10", "program": "dft", "known_error": "On layered crystals in our tests, it missed measured formation enthalpies by 0.08 eV per atom and volumes by 1.9% on average. Its competing phases and elements may have used any of our builds. Put on one zero, their energies agreed within 0.13 meV per atom in nine of ten, but about one magnetic run in fifty ended in another state."}, "notes": ["The hull is built from a list of measured and predicted phases of these elements, in the same method. Most of those were relaxed by a learned potential and then loosely by DFT, which in a few left the potential's cell as it was.", "A label such as In1 counts that element's sites, in the structure's order.", "The formation energy is relative to hcp Zn, fcc In and orthorhombic S₈.", "A real form can lie above another if it is made at high pressure or temperature. DFT can also misrank two forms, as r²SCAN puts rutile above anatase, and hcp Co above bcc."], "caution": "Some of these results are doubtful; see the notes after them.", "structure": {"cell": {"a": 3.883, "c": 24.776}, "sites": [["Zn", "2d", "1/3", "2/3", 0.0421], ["In", "2c", 0, 0, 0.2316], ["In", "2d", "1/3", "2/3", 0.6068], ["S", "2d", "1/3", "2/3", 0.1835], ["S", "2d", "1/3", "2/3", 0.4388], ["S", "2d", "1/3", "2/3", 0.703], ["S", "2d", "1/3", "2/3", 0.9384]], "relaxed_in": "r²SCAN+rVV10", "before_relaxation": {"source": "a measured one from the Crystallography Open Database", "space_group": "P-3m1", "cell": {"a": 3.85, "c": 24.68}, "sites": [["Zn", "2d", "1/3", "2/3", 0.094], ["In", "2c", 0, 0, 0.25], ["In", "2d", "1/3", "2/3", 0.5941], ["S", "2d", "1/3", "2/3", 0.1935], ["S", "2d", "1/3", "2/3", 0.4375], ["S", "2d", "1/3", "2/3", 0.6938], ["S", "2d", "1/3", "2/3", 0.9375]]}}, "values": {"formation_energy_eV_per_atom": -0.755, "energy_above_hull_meV_per_atom": 83, "cohesive_energy_eV_per_atom": 3.51, "band_gap_eV": 0.51, "gap_is_direct": true, "least_direct_gap_eV": 0.51, "density_g_per_cm3": 4.34, "volume_Å3_per_atom": 23.11, "magnetic_order": "none", "dimensions_of_bonding": 2, "is_polar": false, "nearest_neighbours_Å": {"Zn–S": 2.29, "In–S": 2.38}, "neighbours": {"Zn": "4 S (3 at 2.29 and 1 at 2.57 Å) [ZnS₄ tetrahedron, uneven bonds, angles 102 to 116°]", "In1": "6 S (3 at 2.54 and 3 at 2.77 Å) [InS₆ octahedron, angles 85 to 100°]", "In2": "4 S (1 at 2.38 and 3 at 2.51 Å) [InS₄ tetrahedron, angles 101 to 117°]", "S1": "3 In at 2.54 Å", "S2": "3 In at 2.51 Å", "S3": "4 In (1 at 2.38 and 3 at 2.77 Å)", "S4": "4 Zn (3 at 2.29 and 1 at 2.57 Å)"}, "shortest_distances_of_other_pairs_Å": {"Zn–Zn": 3.06, "In–In": 3.88}, "lowest_mixture_of_other_formulas": [{"formula": "In2S3", "space_group": "I4_1/amd", "share_of_atoms": 0.714, "formation_energy_eV_per_atom": -0.772, "structure_is_from": "the Materials Project"}, {"formula": "ZnS", "space_group": "F-43m", "share_of_atoms": 0.286, "formation_energy_eV_per_atom": -0.973, "structure_is_from": "the Materials Project"}], "energy_above_that_mixture_meV_per_atom": 74}, "measured": ["The calculation began from the structure of COD 1539811 (Soviet Physics, Crystallography 16, 190, 1971).", "Measured on ZnIn2S4 (phase not stated): band gap 2.99 eV (single crystal, 91 K).", "Measured on ZnIn2S4 (hexagonal, P63mc): band gap 2.4 eV (powder, UV-vis diffuse reflectance).", "Measured on ZnIn2S4 (phase not stated): band gap 2.2 eV.", "Measured on ZnIn2S4 (P63mc): band gap 2.46 eV (powder, diffuse reflectance).", "Measured on ZnIn2S4 (layered hexagonal): density 4.38 g/cm³.", "Measured on ZnIn2S4 ((III)a layered polytype, R3m): density 4.42 g/cm³.", "Measured on ZnIn2S4 (phase not stated): optical gap 2.58 eV (powder, direct Tauc plot, solvothermal in ethylene glycol at 120 C, diffuse reflectance).", "Measured: volume 22.63 Å³/atom (diffraction)."], "notes_on_the_results": {"notes": ["DFT reaches this structure both by itself and after a learned potential has taken the relaxation's first steps. No distortion of lower symmetry was looked for, except any that an order of spins or orbitals brings, so the crystal may be unstable against one.", "With a gap as narrow as this crystal's, r²SCAN+rVV10 can put the wrong valley lowest, as it does in Ge.", "The crystal's relaxation moved far from the starting structure.", "Through its 4 S, Zn shares edges with 3 Zn, and corners with 6 Zn (Zn–S–Zn 116°). Through its 6 S, In1 shares edges with 6 In, and corners with 3 In (In–S–In 126°). Through its 4 S, In2 shares corners with 9 In (In–S–In 101 to 126°).", "The strongest bonds, judged by their lengths, form layers, and the shortest contact between those is Zn–S at 3.50 Å.", "The crystal lies 83 meV per atom above another structure of this formula, one from the Materials Project in space group Fd-3m. That structure has a formation energy of −0.838 eV per atom and 21.3 Å³ per atom, and is listed with 14 atoms in its primitive cell. On its own mesh of k-points, that structure's gap is 1.9 eV in r²SCAN+rVV10. The Materials Project or the COD lists a sample in that space group.", "No moments survive from a start with parallel spins.", "The band gap is direct, at Γ. The valence bands are as high at a point near k = (0.09, 0.09, 0), to within 0.01 eV. Here k is in the reciprocal axes of the conventional cell.", "At its size, the gap in r²SCAN+rVV10 is typically 20 to 40% too narrow, by our tests, and can be under half the real one."]}, "run_times": {"relaxation_and_ground_state": ["r²SCAN+rVV10 single point, 2 runs (14 atoms, 36 k-points, spin-polarised): 12 to 19 s each on 4 vCPUs (AMD EPYC).", "r²SCAN+rVV10 single point, 2 runs (14 atoms, 200 k-points): 5 to 7 s each on 16 vCPUs (AMD EPYC).", "r²SCAN+rVV10 relaxation, 3 runs (14 atoms): from 6 s (144 k-points, 2 steps) to 15 s (98 k-points, 10 steps) on 16 vCPUs (AMD EPYC), summing to 35 s.", "r²SCAN+rVV10 relaxation (14 atoms, 36 k-points, 6 steps): 13 s on 4 vCPUs (AMD EPYC).", "r²SCAN+rVV10 single point with band energies, 2 runs (14 atoms, 144 k-points): 6 s (bands at 18 k-points) and 9 s (bands at 72 k-points) on 16 vCPUs (AMD EPYC).", "Together these used 19 vCPU-minutes."]}}